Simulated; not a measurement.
{"molecule": "Mn(CF3)(CO)4", "what": "How tetracarbonyl(trifluoromethyl)manganese ionises, takes up an electron and breaks into ions, in the gas", "formula": "C5F3MnO4", "ligands": {"CF3": "trifluoromethyl", "CO": "carbonyl"}, "about": "Each species is calculated as one molecule in vacuum, in its lowest form found. Molecules are chosen to fill series, and some have never been made.", "series": ["The ions of Mn(CO)4X, in the gas", "Ions by the loss of X from Mn(CO)4X, in the gas", "Ions by the loss of CO from Mn(CO)4X, in the gas"], "method": {"program": "PySCF 2.15.1, with density fitting. Our own code converges most of its orbitals, by direct minimisation, moves the atoms, and does some of its sums in a faster order.", "structures": "Relaxed in ωB97X-D3(BJ) and def2-TZVP (def2-SVP on C and H past 12 atoms), with core potentials beyond Kr, and with diffuse s and p functions for an anion. Differences of its forces gave the harmonic vibrations. Hirshfeld's charges and spins rest on spherical, spin-restricted Hartree–Fock atoms in their ground configurations, with fractional fillings.", "search": "A neutral's shapes, conformers and spins were searched with the learned potential OrbMol-v2, and then with DFT. Each ion was relaxed in its likely spins, first in def2-SVP, from the neutral's structure, from forms that the potential proposed and, with up to 8 atoms, from stretched and bent ones. It's the lowest form that any start reached, even if its bonds changed. Other isomers weren't searched for, and may lie lower. For Mn(CF3)(CO)4⁺ and Mn(CF3)(CO)3⁺, a low form with other bonds that the search had passed over was then tried in ωB97M-V. Whatever its spin, such a further form is given only if, with the shared terms, it's over 0.05 eV below the first in ωB97M-V, and below it in another functional too.", "energies": "Differences of single points on those structures, with all electrons and scalar relativity (X2C), in x2c-TZVPPall with diffuse s, p and d functions (on H, x2c-TZVPall with a diffuse s). Each electronic state is the lowest found in ωB97X-D3(BJ), and the other methods start from it. Open shells are unrestricted, and so is a singlet where that was found to lower it. The main method is ωB97M-V, whose VV10 term is added after convergence, and B2GP-PLYP is a double hybrid. Each species has the spin that is lowest in ωB97M-V, unless all three other functionals put another lower. PBE0, and r²SCAN more so, tend to spread a hole or an extra electron too widely, which makes such ions too stable. An anion counts only if it holds its electron, in ωB97M-V and at its own structure, since the energy of one that doesn't depends on the basis.", "shared_terms": "Every method's value includes the same spin–orbit shift, from two-component X2C with Boettger's screening, in a split-valence basis, with 30% exact and 70% non-collinear Slater exchange, whose spin part is scaled where a transition metal's spin would otherwise change. In tests that scaling itself lowered a state by up to 0.14 eV (2% of an ionisation energy), and which states had it isn't recorded. The shift can also miss much of a degenerate level's lowering, which matters most in small radicals of heavy metals. Adiabatic values and thresholds are for 0 K, with the same unscaled zero-point energies. Vertical ones have none. An affinity is positive where the anion lies below the neutral.", "neutrals_whose_search_was_refined_in_PBE0-D3(BJ)_in_dft": ["Mn(CF3)(CO)4", "Mn(CO)4", "CF3", "CO"]}, "checks_against_measurements": ["On 24 measured vertical ionisation energies of transition metals' compounds (d⁰ and d¹⁰ halides and oxides, metallocenes and two carbonyls), ωB97M-V is off by a mean of 0.22 eV (2.3%), which passes the limit of 5% that was set beforehand, as do its trends. It had no case like this one, so this counts as unchecked.", "On 23 measured adiabatic ionisation energies of transition metals' compounds (small oxides, carbonyls, Cp compounds and three monofluorides), ωB97M-V is off by a mean of 0.22 eV (2.9%), which passes the limit of 5% that was set beforehand, as do its trends. It had no case like this one, so this counts as unchecked.", "On 36 measured adiabatic electron affinities of transition metals' compounds (mostly oxides and carbonyls, with only two halides), ωB97M-V is off by a mean of 0.20 eV (9.8%), which passes the limit of 12% that was set beforehand, as do its trends. It had no case like this one, so this counts as unchecked.", "On 14 measured vertical detachment energies (two thirds of them of metal halides' closed-shell anions), ωB97M-V is off by a mean of 0.13 eV (2.7%), but that is too few to judge. It gave no value for 1 more. Its mean signed error is -2.0%, and its largest is 0.22 eV. Its differences between related molecules are 17% off, and 5 of the 5 that are clearly not zero have the right sign. The other methods' mean errors are PBE0-D3(BJ) 11.1% on 14, r²SCAN-D4 15.0% on 14, B2GP-PLYP-D3(BJ) 5.4% on 14, CCSD(T) 1.2% on 14.", "On 16 measured thresholds of dissociative ionisation (of halomethanes, three hydrides and three carbonyls), ωB97M-V is off by a mean of 0.25 eV (2.1%), which passes the limit of 3% that was set beforehand, as do its trends. It had no case like this one, so this counts as unchecked.", "Vertical affinities and the other thresholds have no check of their own."], "check_of_the_search": "120 of these molecules, of up to 25 atoms, were drawn at random and calculated again from other starts, with twice the search. Of 63 main-group ones, 59 kept their ionisation energies and adiabatic affinity within 0.05 eV (about 0.5% of an ionisation energy), and in 1 a value changed by over 0.2 eV or only one search found the ion. Of 57 with a transition metal, 54 kept their ionisation energies and adiabatic affinity within 0.05 eV (about 0.5% of an ionisation energy), and in none a value changed by over 0.2 eV or only one search found the ion.", "check_in_a_second_code": "Psi4 1.11 repeated ωB97M-V's single points for 56 small molecules drawn at random, from its own first guess and with no search for the electronic state. Of 99 adiabatic ionisation energies and affinities, 88 agree within 0.02 eV (about 0.2% of an ionisation energy, or 1% of an affinity), and 9 differ by over 0.1 eV. In 8 of those Psi4's total energies are the higher, as they would be if it stopped in a higher state. The median difference is 0.3 meV. ", "doubts": ["Some of these results are doubtful; see the notes after them."], "ionisation": {"vertical_ionisation_energy": {"eV": {"ωB97M-V": 8.85, "PBE0-D3(BJ)": 8.96, "r²SCAN-D4": 9.15, "B2GP-PLYP-D3(BJ)": 9.73}, "agreement": "They agree on its sign, and span 0.88 eV (10% of ωB97M-V's).", "of_which_eV": {"spin–orbit": 0.0}}, "adiabatic_ionisation_energy": {"eV": {"ωB97M-V": 8.23, "PBE0-D3(BJ)": 8.53, "r²SCAN-D4": 8.88, "B2GP-PLYP-D3(BJ)": 9.47}, "agreement": "They agree on its sign, and span 1.24 eV (15% of ωB97M-V's).", "of_which_eV": {"zero-point": -0.01, "spin–orbit": 0.0}}, "the_ion's_relaxation_from_the_neutral's_structure_in_ωB97M-V_eV": -0.61, "the_orbital_that_is_emptied_in_ωB97M-V": {"percent_on": {"Mn 3d": 77, "O 2p": 12, "C 2p": 9}, "rms_radius_Å": 1.4, "without_that_electron_it_is_a": "doublet"}}, "attachment": {"vertical_electron_affinity": {"eV": {"ωB97M-V": 1.46, "PBE0-D3(BJ)": 1.77, "r²SCAN-D4": 1.88, "B2GP-PLYP-D3(BJ)": 2.14}, "agreement": "They agree on its sign, and span 0.68 eV (47% of ωB97M-V's).", "of_which_eV": {"spin–orbit": 0.0}}, "adiabatic_electron_affinity": {"eV": {"ωB97M-V": 2.3, "PBE0-D3(BJ)": 2.63, "r²SCAN-D4": 2.79, "B2GP-PLYP-D3(BJ)": 3.07}, "agreement": "They agree on its sign, and span 0.77 eV (33% of ωB97M-V's).", "of_which_eV": {"zero-point": 0.03, "spin–orbit": 0.0}}, "anion's_vertical_detachment_energy": {"eV": {"ωB97M-V": 2.82, "PBE0-D3(BJ)": 3.11, "r²SCAN-D4": 3.24, "B2GP-PLYP-D3(BJ)": 3.5}, "agreement": "They agree on its sign, and span 0.68 eV (24% of ωB97M-V's).", "of_which_eV": {"spin–orbit": 0.0}}, "the_ion's_relaxation_from_the_neutral's_structure_in_ωB97M-V_eV": -0.81, "the_extra_electron's_orbital_in_the_relaxed_anion_in_ωB97M-V": {"percent_on": {"Mn 3d": 47, "C 2p": 28, "O 2p": 12, "C 2s": 5, "beyond the free atoms' filled and partly filled shells": 5}, "rms_radius_Å": 1.7, "without_that_electron_it_is_a": "singlet"}}, "breaking": {"a_threshold_is": "The least energy that an electron has to bring, for two parts at rest in their lowest forms. An ion can appear later than that, since no barrier or rate of breaking is calculated, and attachment happens only at the molecule's resonances, which aren't calculated either. A negative threshold means that the step gives out energy. To break a bond into neutrals or an ion pair, an electron usually has to excite the molecule first, which can take several eV more than the energy given. Only the breaks that are listed were calculated, and another, such as one within a ligand or the loss of H2 or HX, may need less.", "breaks": [{"parts": [{"species": "Mn(CO)4", "name": "tetracarbonylmanganese", "spins": {"Mn(CO)4": "doublet", "Mn(CO)4⁺": "quintet", "Mn(CO)4⁻": "triplet"}, "in_ωB97M-V_eV": {"adiabatic ionisation energy": 6.46, "adiabatic electron affinity": 1.96}}, {"species": "CF3", "name": "trifluoromethyl radical", "spins": {"CF3": "doublet", "CF3⁺": "singlet", "CF3⁻": "singlet"}, "in_ωB97M-V_eV": {"adiabatic ionisation energy": 8.91, "adiabatic electron affinity": 1.84}}], "thresholds": [{"bond dissociation energy at 0 K": "Mn(CF3)(CO)4 → Mn(CO)4 + CF3", "eV": {"ωB97M-V": 3.0, "PBE0-D3(BJ)": 2.44, "r²SCAN-D4": 2.59, "B2GP-PLYP-D3(BJ)": 2.91}, "agreement": "They agree on its sign, and span 0.56 eV (19% of ωB97M-V's).", "of_which_eV": {"zero-point": -0.08, "spin–orbit": 0.0}}, {"dissociative ionisation": "e⁻ + Mn(CF3)(CO)4 → Mn(CO)4⁺ + CF3 + 2 e⁻", "eV": {"ωB97M-V": 9.46, "PBE0-D3(BJ)": 9.51, "r²SCAN-D4": 10.51, "B2GP-PLYP-D3(BJ)": 10.66}, "agreement": "They agree on its sign, and span 1.20 eV (13% of ωB97M-V's).", "of_which_eV": {"zero-point": -0.19, "spin–orbit": 0.0}, "dissociation_energy_of_Mn(CF3)(CO)4⁺_into_these_in_ωB97M-V_eV": 1.23}, {"dissociative ionisation": "e⁻ + Mn(CF3)(CO)4 → Mn(CO)4 + CF3⁺ + 2 e⁻", "eV": {"ωB97M-V": 11.91, "PBE0-D3(BJ)": 11.53, "r²SCAN-D4": 11.71, "B2GP-PLYP-D3(BJ)": 11.98}, "agreement": "They agree on its sign, and span 0.45 eV (4% of ωB97M-V's).", "of_which_eV": {"zero-point": -0.02, "spin–orbit": 0.0}, "dissociation_energy_of_Mn(CF3)(CO)4⁺_into_these_in_ωB97M-V_eV": 3.68}, {"dissociative attachment": "e⁻ + Mn(CF3)(CO)4 → Mn(CO)4⁻ + CF3", "eV": {"ωB97M-V": 1.04, "PBE0-D3(BJ)": 0.29, "r²SCAN-D4": 0.08, "B2GP-PLYP-D3(BJ)": -0.63}, "agreement": "They disagree on its sign, and span 1.67 eV (161% of ωB97M-V's).", "of_which_eV": {"zero-point": -0.09, "spin–orbit": 0.0}, "dissociation_energy_of_Mn(CF3)(CO)4⁻_into_these_in_ωB97M-V_eV": 3.34}, {"dissociative attachment": "e⁻ + Mn(CF3)(CO)4 → Mn(CO)4 + CF3⁻", "eV": {"ωB97M-V": 1.16, "PBE0-D3(BJ)": 0.95, "r²SCAN-D4": 1.09, "B2GP-PLYP-D3(BJ)": 1.26}, "agreement": "They agree on its sign, and span 0.31 eV (27% of ωB97M-V's).", "of_which_eV": {"zero-point": -0.16, "spin–orbit": 0.0}, "dissociation_energy_of_Mn(CF3)(CO)4⁻_into_these_in_ωB97M-V_eV": 3.46}, {"ion pair": "e⁻ + Mn(CF3)(CO)4 → Mn(CO)4⁺ + CF3⁻ + e⁻", "eV": {"ωB97M-V": 7.63, "PBE0-D3(BJ)": 8.02, "r²SCAN-D4": 9.0, "B2GP-PLYP-D3(BJ)": 9.0}, "agreement": "They agree on its sign, and span 1.37 eV (18% of ωB97M-V's).", "of_which_eV": {"zero-point": -0.26, "spin–orbit": 0.0}}]}, {"parts": [{"species": "Mn(CF3)(CO)3", "name": "tricarbonyl(trifluoromethyl)manganese", "spins": {"Mn(CF3)(CO)3": "singlet", "Mn(CF3)(CO)3⁺": "sextet", "Mn(CF3)(CO)3⁻": "doublet"}, "in_ωB97M-V_eV": {"adiabatic ionisation energy, to Mn(CF3)(CO)3⁺ (rearranged)": 7.03, "adiabatic electron affinity": 1.98}, "notes": ["Mn(CF3)(CO)3⁺ has 1 stretched or broken F–C bond (2.83 Å) and 1 new Mn–F contact at a bonding distance (1.82 Å).", "In ωB97M-V a sextet form of Mn(CF3)(CO)3⁺ with the neutral's bonds lies 0.11 eV higher at 0 K, and gives an ionisation energy of 7.14 eV."]}, {"species": "CO", "name": "carbon monoxide", "spins": {"CO": "singlet", "CO⁺": "doublet"}, "in_ωB97M-V_eV": {"adiabatic ionisation energy": 14.21}, "notes": ["No form of CO⁻ was found that holds its electron and lies less than 1 eV above CO, in ωB97X-D3(BJ) and without zero-point energy."]}], "thresholds": [{"bond dissociation energy at 0 K": "Mn(CF3)(CO)4 → Mn(CF3)(CO)3 + CO", "eV": {"ωB97M-V": 1.32, "PBE0-D3(BJ)": 1.54, "r²SCAN-D4": 1.65, "B2GP-PLYP-D3(BJ)": 1.72}, "agreement": "They agree on its sign, and span 0.40 eV (30% of ωB97M-V's).", "of_which_eV": {"zero-point": -0.11, "spin–orbit": 0.0}}, {"dissociative ionisation": "e⁻ + Mn(CF3)(CO)4 → Mn(CF3)(CO)3⁺ (rearranged) + CO + 2 e⁻", "eV": {"ωB97M-V": 8.35, "PBE0-D3(BJ)": 9.11, "r²SCAN-D4": 10.4, "B2GP-PLYP-D3(BJ)": 9.7}, "agreement": "They agree on its sign, and span 2.05 eV (25% of ωB97M-V's).", "of_which_eV": {"zero-point": -0.31, "spin–orbit": 0.0}, "dissociation_energy_of_Mn(CF3)(CO)4⁺_into_these_in_ωB97M-V_eV": 0.12}, {"dissociative ionisation": "e⁻ + Mn(CF3)(CO)4 → Mn(CF3)(CO)3 + CO⁺ + 2 e⁻", "eV": {"ωB97M-V": 15.53, "PBE0-D3(BJ)": 15.51, "r²SCAN-D4": 15.48, "B2GP-PLYP-D3(BJ)": 15.74}, "agreement": "They agree on its sign, and span 0.26 eV (2% of ωB97M-V's).", "of_which_eV": {"zero-point": -0.11, "spin–orbit": 0.0}, "dissociation_energy_of_Mn(CF3)(CO)4⁺_into_these_in_ωB97M-V_eV": 7.3}, {"dissociative attachment": "e⁻ + Mn(CF3)(CO)4 → Mn(CF3)(CO)3⁻ + CO", "eV": {"ωB97M-V": -0.66, "PBE0-D3(BJ)": -0.77, "r²SCAN-D4": -0.77, "B2GP-PLYP-D3(BJ)": 0.23}, "agreement": "They disagree on its sign, and span 1.00 eV (152% of ωB97M-V's).", "of_which_eV": {"zero-point": -0.15, "spin–orbit": 0.0}, "dissociation_energy_of_Mn(CF3)(CO)4⁻_into_these_in_ωB97M-V_eV": 1.63}, {"ion pair": "e⁻ + Mn(CF3)(CO)4 → Mn(CF3)(CO)3⁻ + CO⁺ + e⁻", "eV": {"ωB97M-V": 13.55, "PBE0-D3(BJ)": 13.2, "r²SCAN-D4": 13.06, "B2GP-PLYP-D3(BJ)": 14.25}, "agreement": "They agree on its sign, and span 1.19 eV (9% of ωB97M-V's).", "of_which_eV": {"zero-point": -0.15, "spin–orbit": 0.0}}]}], "notes": ["In ωB97M-V the lowest dissociative ionisation here is e⁻ + Mn(CF3)(CO)4 → Mn(CF3)(CO)3⁺ (rearranged) + CO + 2 e⁻, at 8.35 eV. It's the lowest in the other methods too.", "Of the thresholds given, the lowest whose ion keeps its own bonds is e⁻ + Mn(CF3)(CO)4 → Mn(CO)4⁺ + CF3 + 2 e⁻, at 9.46 eV.", "In ωB97M-V the lowest dissociative attachment here is e⁻ + Mn(CF3)(CO)4 → Mn(CF3)(CO)3⁻ + CO, at -0.66 eV. Another is lower in B2GP-PLYP-D3(BJ)."]}, "structures": [{"species": "Mn(CF3)(CO)4", "spin": "singlet", "in_ωB97X-D3(BJ)": {"parts": [{"part": "Mn", "count": 1, "Hirshfeld_charge_e": 0.01}, {"part": "CF3", "count": 1, "distances_Å": {"Mn–C": 1.974}, "Hirshfeld_charge_e": -0.2}, {"part": "CO", "count": 2, "distances_Å": {"Mn–C": 1.884}, "Hirshfeld_charge_e": 0.08}, {"part": "CO", "count": 1, "distances_Å": {"Mn–C": 1.808}, "Hirshfeld_charge_e": 0.01}, {"part": "CO", "count": 1, "distances_Å": {"Mn–C": 1.864}, "Hirshfeld_charge_e": 0.02}], "angles_degrees": {"C–Mn–C": [88, 89, 90, 92, 96, 103, 160, 176]}, "zero_point_energy_eV": 1.31, "atoms_Å": "Mn 0.000 0.000 0.000; F -0.304 -0.557 2.219; C -0.415 -1.532 1.174; F -1.641 -2.076 1.321; F 0.455 -2.510 1.501; C -1.851 0.321 -0.151; O -2.961 0.498 -0.294; C -0.007 -0.729 -1.655; O -0.025 -1.238 -2.676; C 0.405 1.738 -0.540; O 0.652 2.798 -0.875; C 1.825 -0.435 0.169; O 2.924 -0.711 0.223"}}, {"species": "Mn(CF3)(CO)4⁺", "spin": "doublet", "⟨S²⟩_in_ωB97M-V": 0.76, "spins_relaxed": ["doublet", "quartet", "sextet"], "electronic_energies_of_other_low_spins_over_this_one_eV": {"quartet": {"ωB97M-V": 0.01, "PBE0-D3(BJ)": 0.05, "r²SCAN-D4": 0.53, "B2GP-PLYP-D3(BJ)": 0.14}, "sextet": {"ωB97M-V": 0.01, "PBE0-D3(BJ)": 0.23, "r²SCAN-D4": 1.22, "B2GP-PLYP-D3(BJ)": 0.06}}, "starts_relaxed": {"by the learned potential": 54, "by DFT": 6}, "in_ωB97X-D3(BJ)": {"parts": [{"part": "Mn", "count": 1, "Hirshfeld_charge_e": 0.14, "Hirshfeld_spin": 0.98}, {"part": "CF3", "count": 1, "distances_Å": {"Mn–C": 1.961}, "Hirshfeld_charge_e": 0.02, "Hirshfeld_spin": -0.01}, {"part": "CO", "count": 2, "distances_Å": {"Mn–C": 1.951}, "Hirshfeld_charge_e": 0.19, "Hirshfeld_spin": -0.02}, {"part": "CO", "count": 1, "distances_Å": {"Mn–C": 1.933}, "Hirshfeld_charge_e": 0.22, "Hirshfeld_spin": 0.03}, {"part": "CO", "count": 1, "distances_Å": {"Mn–C": 2.06}, "Hirshfeld_charge_e": 0.24, "Hirshfeld_spin": 0.04}], "angles_degrees": {"C–Mn–C": [88, 89, 91, 92, 102, 166, 176]}, "zero_point_energy_eV": 1.296, "atoms_Å": "Mn 0.000 0.000 0.000; F -0.293 -0.642 2.047; C -0.419 -1.623 1.017; F -1.635 -2.140 1.097; F 0.465 -2.579 1.255; C -1.914 0.368 -0.102; O -3.017 0.565 -0.172; C -0.050 -0.950 -1.682; O -0.088 -1.549 -2.631; C 0.448 1.919 -0.598; O 0.693 2.957 -0.944; C 1.895 -0.414 0.216; O 2.984 -0.663 0.334"}}, {"species": "Mn(CF3)(CO)4⁻", "spin": "doublet", "⟨S²⟩_in_ωB97M-V": 0.76, "spins_relaxed": ["doublet", "quartet"], "starts_relaxed": {"by the learned potential": 23, "by DFT": 4}, "in_ωB97X-D3(BJ)": {"parts": [{"part": "Mn", "count": 1, "Hirshfeld_charge_e": -0.1, "Hirshfeld_spin": 0.65}, {"part": "CF3", "count": 1, "distances_Å": {"Mn–C": 2.059}, "Hirshfeld_charge_e": -0.39, "Hirshfeld_spin": 0.03}, {"part": "CO", "count": 2, "distances_Å": {"Mn–C": 1.841}, "Hirshfeld_charge_e": -0.1, "Hirshfeld_spin": 0.14}, {"part": "CO", "count": 1, "distances_Å": {"Mn–C": 1.798}, "Hirshfeld_charge_e": -0.14, "Hirshfeld_spin": 0.0}, {"part": "CO", "count": 1, "distances_Å": {"Mn–C": 1.807}, "Hirshfeld_charge_e": -0.16, "Hirshfeld_spin": 0.04}], "angles_degrees": {"C–Mn–C": [88, 90, 94, 96, 99, 162, 169]}, "zero_point_energy_eV": 1.277, "atoms_Å": "Mn 0.000 0.000 0.000; F -0.422 -1.166 2.617; C -0.419 -1.555 1.282; F -1.652 -2.174 1.134; F 0.459 -2.629 1.271; C -1.773 0.480 0.108; O -2.884 0.785 0.128; C -0.070 -1.016 -1.481; O -0.115 -1.675 -2.431; C 0.377 1.554 -0.841; O 0.619 2.544 -1.395; C 1.779 -0.222 0.417; O 2.903 -0.357 0.632"}}], "notes_on_the_results": {"doubts": ["ωB97M-V lies 0.76 eV outside the other functionals' range for e⁻ + Mn(CF3)(CO)4 → Mn(CF3)(CO)3⁺ (rearranged) + CO + 2 e⁻ (and over 0.3 eV for the adiabatic ionisation energy, the vertical electron affinity, the adiabatic electron affinity and 2 more thresholds), so the main value is unsure. In smaller compounds of transition metals where it did so, CCSD(T) usually lay towards the others.", "The double hybrid lies 0.89 eV outside the other functionals' range for e⁻ + Mn(CF3)(CO)4 → Mn(CF3)(CO)3⁻ + CO (and over 0.6 eV for 2 more thresholds). Either side may be wrong, as where one determinant describes a species badly.", "The quartet of Mn(CF3)(CO)4⁺ lies too close to its doublet to be sure of its spin.", "The sextet of Mn(CF3)(CO)4⁺ lies too close to its doublet to be sure of its spin.", "The quartet of Mn(CO)4 lies too close to its doublet to be sure of its spin.", "In the reference determinant of B2GP-PLYP-D3(BJ), Mn(CO)4 is a mixture of spins (⟨S²⟩ is 1.08, against 0.75 for a pure doublet), which makes B2GP-PLYP-D3(BJ) less sure.", "The methods disagree on the spin of Mn(CO)4⁺: the triplet is lower in r²SCAN-D4 and B2GP-PLYP-D3(BJ), by up to 0.14 eV. The relaxed Mn(CO)4⁺ is taken as the quintet in every method.", "The methods disagree on the spin of Mn(CO)4⁺: the singlet is lower in r²SCAN-D4, by up to 0.07 eV. The relaxed Mn(CO)4⁺ is taken as the quintet in every method.", "The methods disagree on the spin of Mn(CF3)(CO)3⁺: the quartet is lower in r²SCAN-D4, by up to 0.34 eV. The relaxed Mn(CF3)(CO)3⁺ is taken as the sextet in every method.", "The methods disagree on the form of Mn(CF3)(CO)3⁺: another is lower in PBE0-D3(BJ) and r²SCAN-D4, by up to 0.15 eV.", "In the reference determinant of B2GP-PLYP-D3(BJ), Mn(CF3)(CO)3⁻ is a mixture of spins (⟨S²⟩ is 1.71, against 0.75 for a pure doublet), which makes B2GP-PLYP-D3(BJ) less sure."]}, "run_times": ["ωB97X-D3(BJ) relaxations of a neutral species, with its vibrations, and its single points in four functionals and with spin–orbit coupling, and its ions at that structure, its Hartree–Fock orbitals and its dipole in small fields, in PySCF (13 atoms): 1,540 s on 16 vCPUs (AMD EPYC).", "search over the ions' shapes, conformers and spins, with the learned potential OrbMol-v2, 4 runs (4 to 13 atoms): 17 to 106 s each on 4 vCPUs (AMD EPYC).", "ωB97X-D3(BJ) relaxations of a cation, with its vibrations, and its single points in four functionals and with spin–orbit coupling, in PySCF (13 atoms): 1,923 s on 16 vCPUs (AMD EPYC).", "ωB97X-D3(BJ) relaxations of an anion, with its vibrations, and its single points in four functionals and with spin–orbit coupling, in PySCF (13 atoms): 2,294 s on 16 vCPUs (AMD EPYC).", "ωB97X-D3(BJ) relaxations of a cation, with its vibrations, and its single points in four functionals and with spin–orbit coupling, in PySCF, 4 runs (9 to 13 atoms): 779 to 5,388 s each on 8 vCPUs (AMD EPYC).", "ωB97X-D3(BJ) relaxations of a neutral species, with its vibrations, and its single points in four functionals and with spin–orbit coupling, and its ions at that structure, its Hartree–Fock orbitals and its dipole in small fields, in PySCF, 2 runs (9 to 11 atoms): 2,385 to 3,129 s each on 8 vCPUs (AMD EPYC).", "ωB97X-D3(BJ) relaxations of an anion, with its vibrations, and its single points in four functionals and with spin–orbit coupling, in PySCF, 2 runs (9 to 11 atoms): 2,602 to 5,943 s each on 8 vCPUs (AMD EPYC).", "ωB97X-D3(BJ) relaxations of a neutral species, with its vibrations, and its single points in four functionals and with spin–orbit coupling, and its ions at that structure, its Hartree–Fock orbitals and its dipole in small fields, in PySCF, 2 runs (2 to 4 atoms): 21 to 141 s each on 4 vCPUs (AMD EPYC).", "ωB97X-D3(BJ) relaxations of a cation, with its vibrations, and its single points in four functionals and with spin–orbit coupling, in PySCF, 2 runs (2 to 4 atoms): 26 to 104 s each on 4 vCPUs (AMD EPYC).", "ωB97X-D3(BJ) relaxations of an anion, with its vibrations, and its single points in four functionals and with spin–orbit coupling, in PySCF (4 atoms): 121 s on 4 vCPUs (AMD EPYC).", "search over shapes, conformers and spins, with the learned potential OrbMol-v2 (11 atoms): 55 s on 4 vCPUs (AMD EPYC).", "ωB97X-D3(BJ) relaxations of an anion, in PySCF (2 atoms): 14 s on 4 vCPUs (AMD EPYC)."]}